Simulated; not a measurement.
{"formula": "PtZnIn4", "space_group": "P4/mmm", "property": "orbital make-up of the electronic states", "method": {"name": "r²SCAN, with Löwdin's projections of the states", "program": "our DFT code", "known_error": "In our tests on 61 crystals, our DFT code and VASP agreed within 0.05 eV on a centre and 1 point on a share nine times in ten, but another choice of orbitals often changes a share by 10 to 60% of itself, and typically moves a centre by 0.1 eV, or by 0.3 for an early metal's d and 0.7 for a metal's p."}, "notes": ["Our DFT code projects the states on free atoms' orbitals, made orthogonal by Löwdin's method, and our own script averages over energy, so counts and shares are approximate.", "A shell's centre is the mean energy of the middle 80% of its filled states, over all its element's atoms, and its marks are the means around their 10% and 90% points. Its count includes its share of the bonds, so a formally empty shell has one too.", "In our tests against measurement (in arXiv:1505.05245 and arXiv:2007.11150), r²SCAN put the d states of Zn and Cd 1.6 to 3.2 eV too high.", "Energies are from the Fermi level, and states are counted down to −12 eV, or −17 for Zn 3d, In 5s and In 5p. A shell may have gaps between its marks, so its centre is a mean and needn't be a level. Weight in a distant band can pull a mark far out, and the centre too.", "Densities of states are of both spins, and are converged to about 5%, except beside narrow peaks and in dips. Those at the Fermi level are averaged over about 0.1 eV, so beside a steep edge they take in its tail.", "The rest of the states lies in shells that aren't named, such as most elements' outer s, or in no orbital, as between the atoms. Most metals' empty p shells aren't projected on, so their neighbours' counts and shares take in part of that weight.", "These states are calculated without spin–orbit coupling, which would split In 5p and Pt 5d."], "structure": {"cell": {"a": 4.573, "c": 6.411}, "sites": [["Pt", "1a", 0, 0, 0], ["Zn", "1d", 0.5, 0.5, 0.5], ["In", "4i", 0, 0.5, 0.2456]], "relaxed_in": "r²SCAN", "starting_structure": "a guess, made by putting other elements into another crystal's structure, and relaxing or resizing it with learned potentials"}, "values": {"filled_shells": {"Pt 5d": {"electrons_per_atom": 9.0, "centre_eV": -3.59, "lower_mark_eV": -5.1, "upper_mark_eV": -2.1}, "Zn 3d": {"electrons_per_atom": 9.9, "centre_eV": -7.85, "lower_mark_eV": -8.0, "upper_mark_eV": -7.7}, "In 5s": {"electrons_per_atom": 1.2, "centre_eV": -5.68, "lower_mark_eV": -8.9, "upper_mark_eV": -1.5}, "In 5p": {"electrons_per_atom": 2.1, "centre_eV": -3.51, "lower_mark_eV": -7.8, "upper_mark_eV": -0.6}}, "states_at_the_fermi_level_per_eV_per_atom": 0.34, "mean_states_per_eV_per_atom_in_ranges_from_the_fermi_level": {"−1.5 to 0 eV": 0.37, "−0.3 to 0 eV": 0.32, "0 to 0.3 eV": 0.31, "0 to 1.5 eV": 0.3}, "shares_at_the_fermi_level_percent": {"In 5p": 66, "In 5s": 14, "Pt 5d": 9, "the rest": 11}, "states_at_the_fermi_level_per_eV_per_atom_of_its_element": {"Pt 5d": 0.18, "Zn 3d": 0.009, "In 5s": 0.071, "In 5p": 0.33}}, "ground_state": {"method": "r²SCAN", "program": "our DFT code", "energy_above_hull_meV_per_atom": 0, "magnetic_order": "none"}, "notes_on_the_results": {"notes": ["Within 1.5 eV of the Fermi level the density of states, per eV and atom and averaged over about 0.1 eV, is highest (0.45) at the lower end of that range. Within 1.5 eV of the Fermi level it is lowest (0.26) at +1.20 eV."]}, "run_times": {"this_property": ["Our DFT code, r²SCAN single point with density of states (6 atoms, 384 k-points, 1,960-point k-mesh for the density of states): 26 s on 4 vCPUs (AMD EPYC)."]}}